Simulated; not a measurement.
{"formula": "Eu2H3Br", "space_group": "P-3m1", "property": "relaxed structure and formation energy", "method": {"name": "r²SCAN", "program": "dft", "known_error": "On compounds other than oxides and halides in our tests, it missed measured formation enthalpies by 0.06 eV per atom and volumes by 1.6% on average. Its competing phases and elements may have used any of our builds. Put on one zero, their energies agreed within 0.13 meV per atom in nine of ten, but about one magnetic run in fifty ended in another state."}, "notes": ["A learned potential took the relaxation's first steps, and DFT finished it. No distortion of lower symmetry was looked for, except any that an order of spins or orbitals brings, so the crystal may be unstable against one.", "The hull is built from a list of measured and predicted phases of these elements, in the same method. Most of those were relaxed by a learned potential and then loosely by DFT, which in a few left the potential's cell as it was.", "The formation energy leaves out zero-point energy, which matters with so much hydrogen.", "A label such as H1 counts that element's sites, in the structure's order.", "Our list of phases has no other structure of this formula, so none was compared.", "r²SCAN can make the volume of a compound of divalent Eu 5% too small.", "r²SCAN can choose the wrong magnetic order, or give one to a crystal that really has none."], "caution": "Some of these results are doubtful; see the notes after them.", "values": {"formation_energy_eV_per_atom": -1.125, "energy_above_hull_meV_per_atom": 0, "cohesive_energy_eV_per_atom": 3.24, "band_gap_eV": 0.32, "gap_is_direct": false, "least_direct_gap_eV": 0.52, "density_g_per_cm3": 6.36, "volume_Å3_per_atom": 16.85, "magnetic_order": "ferromagnetic", "kind_of_order_is_decided_in_this_method": false, "net_moment_μB_per_formula_unit": 14.0, "dimensions_of_bonding": 3, "is_polar": false, "nearest_neighbours_Å": {"Eu–H": 2.36, "H–H": 2.57, "Eu–Br": 3.21}, "neighbours": {"Eu": "7 H (3 at 2.36, 1 at 2.39 and 3 at 2.70 Å) and 3 Br at 3.21 Å", "H1": "6 H at 2.57 Å and 6 Eu at 2.70 Å", "H2": "4 Eu (3 at 2.36 and 1 at 2.39 Å)", "Br": "6 Eu at 3.21 Å"}, "shortest_distances_of_other_pairs_Å": {"Eu–Eu": 3.57}, "lowest_mixture_of_other_formulas": [{"formula": "Eu7H12Br2", "space_group": "P-6", "share_of_atoms": 0.7, "formation_energy_eV_per_atom": -0.935, "structure_is_by_analogy": true}, {"formula": "EuHBr", "space_group": "P4/nmm", "share_of_atoms": 0.3, "formation_energy_eV_per_atom": -1.562, "structure_is_by_analogy": true}], "energy_above_that_mixture_meV_per_atom": -2}, "structure": {"cell": {"a": 4.06, "c": 7.079}, "sites": [["Eu", "2d", "1/3", "2/3", 0.1902], ["H", "1a", 0, 0, 0], ["H", "2d", "1/3", "2/3", 0.8522], ["Br", "1b", 0, 0, 0.5]], "relaxed_in": "r²SCAN", "before_relaxation": {"source": "a calculated one from the Materials Project", "space_group": "P-3m1", "cell": {"a": 4.069, "c": 7.093}, "sites": [["Eu", "2d", "1/3", "2/3", 0.1902], ["H", "1a", 0, 0, 0], ["H", "2d", "1/3", "2/3", 0.8529], ["Br", "1b", 0, 0, 0.5]]}}, "notes_on_the_results": {"notes": ["Through its 7 H and 3 Br, Eu shares faces with 9 Eu, edges with 3 Eu, and corners with 6 Eu.", "The formation energy is relative to distorted bcc Eu (antiferromagnetic in r²SCAN), H₂ molecules and solid Br₂.", "The relaxed crystal is itself among the listed phases, one from the Materials Project, and the Materials Project or the COD lists a sample in its space group.", "The magnetic order is undecided, since the lowest states are too close to rank with confidence.", "The gap depends on the order: in r²SCAN and on the same k-points, another state, with opposed spins and no net moment, has a gap that is 0.27 eV wider.", "The band gap is indirect, from A to a point near k = (0.16, 0.16, 0.5). Both edges of the gap belong to the majority spin. The least direct gap within one spin lies at A. r²SCAN puts europium's filled 4f states too high, so the real gap may be much wider than r²SCAN's. Here k is in the reciprocal axes of the conventional cell."]}, "run_times": {"relaxation_and_ground_state": ["r²SCAN single point, 13 runs (spin-polarised): from 7 s (6 atoms, 196 k-points, light settings) to 21 s (12 atoms, 96 k-points, light settings) on 4 vCPUs, summing to 2.7 min.", "r²SCAN single point (24 atoms, 48 k-points, spin-polarised, light settings): 9 s on 16 vCPUs (AMD EPYC).", "r²SCAN relaxation (6 atoms, 196 k-points, spin-polarised, 6 steps): 21 s on 4 vCPUs (Intel Xeon).", "r²SCAN single point with band energies (6 atoms, 450 k-points, bands at 175 k-points, spin-polarised): 9 s on 16 vCPUs (AMD EPYC).", "r²SCAN single point with band energies (6 atoms, 450 k-points, bands at 15 k-points, spin-polarised): 13 s on 4 vCPUs (AMD EPYC).", "Together these used 18 vCPU-minutes."]}}